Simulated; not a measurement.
{"material": "amorphous Hf₃₁La₂₉Al₂₇Y₁₃ oxide", "family": "amorphous high-κ oxides", "design": {"base": "Hf", "second": "La", "second_percent": 29, "third": "Al", "third_percent": 27, "fourth": "Y", "fourth_percent": 13, "nitrogen": 0}, "nominal_atomic_percent": {"Al": 10.17, "Hf": 11.68, "La": 10.92, "O": 62.34, "Y": 4.9}, "method": "One cell of this glass, which learned potentials quenched from the melt and DFT then relaxed. One cell's values scatter about the glass's. Springs kept the hot anions from pairing. So fast a quench leaves more disorder than a real glass has, and the composition may really crystallise or unmix. VASP then calculated the cells in r²SCAN+rVV10 at one k-point, without spin. A cell counts as relaxed if no force is over 0.15 eV/Å. A learned potential proposes how the ions follow a strain or a field, and directions in which it slides are pinned. That can leave one cell's modulus a fifth too high. The moduli are Voigt's averages, an upper bound. Neighbours are counted within 1.32 times the cation's usual distance to its three nearest anions, and their means are over the cations. The mean bond length averages each kind of bond's median. The formation energy is from the elements' crystals and molecules, whose runs had their own cutoff and k-meshes, with no correction. The electrons' responses are plain r²SCAN's. The spectrum is of independent electrons on a finer mesh, with the empty bands raised by HSE06's shift. Tauc's line is fitted where α is 30,000 to 200,000 per cm, and no gap is given where it ends well below the cells' lowest transitions. The index is at 633 nm, from ε∞ in a finite field, with that spectrum's dispersion.", "check_against_measurements": {"summary": "Against measurements on dense films and bulk glasses of oxides and oxynitrides, this method's mean error, and its root-mean-square error in a change, were: density 1% low and 5% (45 cases); Young's modulus 18% low and 21% (29 cases); index 1% high and 3% (34 cases); dielectric constant κ 3% low and 37% (76 cases); Tauc gap 13% low and 23% (31 cases, and 1 with no value). Over amorphous materials of all sorts, they were 1% high and 2% for 50 bond lengths, and 1% high and 13% for 53 coordination numbers. No formation energy or thermal conductivity was compared.", "properties": {"density": {"bar": "met", "least_change_taken_as_resolved": "12%"}, "Young's modulus": {"bar": "missed, with an error in a change of 21% (23% among films), against a bar of 11% and 64% for predicting no change", "least_change_taken_as_resolved": "26%"}, "refractive index": {"bar": "missed, with an error in a change of 4.1% among films, against a bar of 3.5% and 19% for predicting no change", "least_change_taken_as_resolved": "7%"}, "dielectric constant κ": {"bar": "missed, with an error in a change of 37% (45% among films), against a bar of 15% and 90% for predicting no change", "least_change_taken_as_resolved": "57%"}, "Tauc gap": {"bar": "missed, with an error in a change of 23%, against a bar of 9% and 39% for predicting no change", "least_change_taken_as_resolved": "26%"}, "mean bond length": {"bar": "missed, with an error in a change of 2.7% among films, against a bar of 2% and 22% for predicting no change", "least_change_taken_as_resolved": "4%"}, "mean coordination number": {"bar": "missed, with an error in a change of 13% (15% among films), against a bar of 10% and 69% for predicting no change", "least_change_taken_as_resolved": "17%"}}}, "atoms_in_the_cell": {"Al": 10, "Hf": 12, "La": 11, "O": 63, "Y": 5}, "density_g_per_cm3": 6.431, "youngs_modulus_gpa": 118.776, "mean_coordination": 6.053, "mean_bond_length_angstrom": 2.206, "formation_energy_ev_per_atom": -3.609, "static_dielectric_constant": 17.056, "refractive_index": 1.964, "tauc_gap_ev": 5.379, "bulk_modulus_gpa": 95.948, "shear_modulus_gpa": 45.906, "electronic_dielectric_constant": 3.754, "hse06_gap_between_levels_at_gamma_ev": 4.814, "failures": [], "structure_from_the_learned_potential": {"cubic_cell_side_angstrom": 11.191, "positions_angstrom": {"Al": [[3.306, 9.221, 0.368], [9.584, 10.968, 5.711], [2.76, 1.069, 1.711], [2.925, 7.893, 2.902], [1.827, 8.645, 5.257], [10.709, 8.235, 6.802], [7.404, 0.401, 10.918], [5.355, 10.446, 1.783], [8.61, 8.269, 4.54], [0.698, 9.984, 2.602]], "Hf": [[6.43, 3.256, 5.546], [5.065, 6.581, 0.982], [8.508, 8.824, 1.351], [9.395, 9.782, 9.068], [3.068, 9.447, 8.513], [9.434, 3.185, 5.656], [6.95, 5.955, 3.732], [5.965, 8.173, 9.45], [6.432, 11.081, 7.453], [10.895, 4.328, 0.928], [0.498, 5.791, 5.057], [5.201, 8.063, 5.669]], "La": [[8.653, 2.67, 9.181], [0.943, 2.301, 3.911], [6.843, 3.235, 1.315], [4.279, 0.958, 9.992], [2.754, 4.195, 10.782], [3.596, 4.493, 3.306], [0.724, 0.9, 7.423], [0.396, 0.751, 10.776], [3.709, 0.097, 5.169], [0.327, 4.64, 8.629], [8.452, 6.095, 7.146]], "O": [[10.409, 9.396, 1.86], [1.251, 3.898, 2.103], [10.659, 4.117, 4.286], [7.81, 3.469, 7.041], [8.012, 4.867, 5.017], [10.454, 1.242, 5.249], [6.913, 6.512, 8.806], [1.613, 2.614, 8.602], [6.711, 5.727, 1.741], [2.316, 8.471, 10.26], [1.053, 7.483, 6.432], [10.974, 3.034, 10.681], [10.546, 5.22, 6.604], [0.62, 5.706, 11.032], [5.891, 4.005, 3.698], [7.186, 7.534, 5.398], [5.915, 0.58, 0.627], [4.425, 10.93, 7.852], [4.548, 4.426, 1.048], [2.121, 11.045, 9.272], [3.545, 8.667, 4.507], [10.972, 9.624, 10.188], [9.476, 7.44, 0.254], [4.517, 8.61, 1.629], [5.114, 4.351, 6.636], [9.298, 5.0, 9.196], [3.151, 1.988, 3.136], [5.07, 0.027, 3.333], [8.865, 9.98, 4.457], [2.266, 1.777, 5.885], [8.114, 0.289, 6.495], [7.963, 2.198, 4.488], [1.107, 9.973, 4.29], [2.042, 4.588, 5.297], [9.904, 7.505, 5.395], [2.553, 1.936, 0.21], [1.55, 7.238, 3.947], [9.807, 7.878, 8.244], [9.938, 0.521, 9.027], [10.355, 2.754, 7.394], [5.109, 6.55, 4.219], [6.82, 4.075, 10.339], [2.755, 5.102, 8.584], [5.872, 9.92, 5.668], [4.668, 6.532, 10.267], [4.332, 3.034, 9.153], [3.595, 10.857, 1.054], [3.286, 6.433, 1.996], [2.302, 9.73, 6.672], [1.071, 0.456, 2.028], [7.223, 9.406, 8.39], [5.662, 1.417, 5.928], [8.965, 4.484, 1.206], [8.307, 10.081, 10.84], [8.359, 1.75, 0.221], [6.752, 7.815, 0.114], [10.452, 9.988, 6.902], [4.656, 8.04, 7.622], [8.248, 7.506, 3.012], [4.563, 9.514, 10.143], [7.074, 10.01, 2.224], [1.904, 8.885, 1.729], [6.805, 0.821, 9.232]], "Y": [[7.056, 0.135, 4.205], [8.111, 5.892, 10.803], [0.413, 7.935, 0.156], [5.328, 4.917, 8.835], [3.101, 3.471, 7.175]]}}, "structure_relaxed_by_dft": {"cubic_cell_side_angstrom": 11.166, "positions_angstrom": {"Al": [[3.294, 9.204, 0.366], [9.566, 10.94, 5.69], [2.763, 1.077, 1.721], [2.928, 7.881, 2.884], [1.818, 8.618, 5.248], [10.697, 8.207, 6.789], [7.385, 0.392, 10.895], [5.333, 10.43, 1.779], [8.594, 8.238, 4.526], [0.686, 9.972, 2.611]], "Hf": [[6.416, 3.248, 5.53], [5.058, 6.573, 0.979], [8.482, 8.805, 1.342], [9.376, 9.757, 9.031], [3.058, 9.411, 8.498], [9.411, 3.177, 5.644], [6.945, 5.933, 3.712], [5.957, 8.16, 9.426], [6.421, 11.056, 7.432], [10.867, 4.338, 0.951], [0.486, 5.774, 5.024], [5.189, 8.031, 5.648]], "La": [[8.628, 2.663, 9.171], [0.957, 2.304, 3.921], [6.82, 3.215, 1.322], [4.259, 0.96, 9.96], [2.751, 4.202, 10.768], [3.584, 4.506, 3.294], [0.718, 0.895, 7.417], [0.385, 0.74, 10.777], [3.698, 0.093, 5.181], [0.334, 4.635, 8.614], [8.438, 6.072, 7.139]], "O": [[10.375, 9.402, 1.853], [1.265, 3.918, 2.103], [10.62, 4.123, 4.246], [7.785, 3.463, 7.027], [8.004, 4.846, 5.006], [10.422, 1.246, 5.23], [6.905, 6.495, 8.794], [1.613, 2.619, 8.595], [6.709, 5.717, 1.723], [2.311, 8.439, 10.241], [1.061, 7.446, 6.416], [10.96, 3.034, 10.687], [10.526, 5.19, 6.581], [0.623, 5.69, 10.998], [5.887, 3.999, 3.682], [7.17, 7.5, 5.38], [5.903, 0.593, 0.635], [4.415, 10.891, 7.834], [4.547, 4.424, 1.043], [2.11, 11.009, 9.264], [3.529, 8.643, 4.504], [10.943, 9.6, 10.172], [9.457, 7.405, 0.269], [4.5, 8.591, 1.637], [5.098, 4.384, 6.583], [9.274, 4.984, 9.18], [3.158, 2.001, 3.143], [5.046, 0.037, 3.328], [8.841, 9.949, 4.445], [2.257, 1.77, 5.887], [8.101, 0.295, 6.475], [7.928, 2.191, 4.469], [1.08, 9.946, 4.3], [2.026, 4.552, 5.252], [9.895, 7.476, 5.379], [2.559, 1.949, 0.222], [1.544, 7.21, 3.92], [9.798, 7.842, 8.231], [9.918, 0.524, 9.018], [10.334, 2.744, 7.381], [5.097, 6.564, 4.145], [6.801, 4.051, 10.313], [2.762, 5.115, 8.544], [5.861, 9.883, 5.66], [4.663, 6.528, 10.235], [4.333, 3.022, 9.09], [3.585, 10.84, 1.046], [3.253, 6.426, 1.951], [2.282, 9.705, 6.665], [1.072, 0.469, 2.046], [7.225, 9.381, 8.366], [5.642, 1.415, 5.938], [8.935, 4.455, 1.221], [8.282, 10.049, 10.806], [8.367, 1.721, 0.235], [6.737, 7.805, 0.117], [10.413, 9.959, 6.896], [4.653, 8.013, 7.609], [8.238, 7.485, 2.994], [4.552, 9.492, 10.128], [7.044, 9.977, 2.219], [1.897, 8.891, 1.736], [6.792, 0.809, 9.214]], "Y": [[7.032, 0.131, 4.195], [8.081, 5.872, 10.785], [0.41, 7.917, 0.168], [5.314, 4.913, 8.794], [3.097, 3.469, 7.147]]}}, "run_times": ["melt and quench on the learned potential PET-MAD-S 1.6 (with VASP's single points, to correct its pressure), 6 runs (98 to 101 atoms): 6,539 to 8,819 s each on 4 vCPUs (AMD EPYC).", "r²SCAN+rVV10 relaxation in VASP, 6 runs (98 to 101 atoms): 374 to 2,736 s each on 16 vCPUs (AMD EPYC, Intel Xeon).", "r²SCAN response to a field in VASP, 4 runs (98 to 101 atoms): 1,539 to 4,202 s each on 16 vCPUs (AMD EPYC, Intel Xeon).", "r²SCAN+rVV10 force constants in VASP, 4 runs (98 to 101 atoms): 1,258 to 1,670 s each on 16 vCPUs (AMD EPYC).", "r²SCAN+rVV10 elastic constants in VASP, 6 runs (98 to 101 atoms): 1,131 to 4,990 s each on 16 vCPUs (AMD EPYC, Intel Xeon).", "HSE06 levels in VASP, 4 runs (98 to 101 atoms): 273 to 1,046 s each on 16 vCPUs (AMD EPYC, Intel Xeon).", "r²SCAN optical spectrum in VASP, 4 runs (98 to 101 atoms): 1,067 to 1,429 s each on 16 vCPUs (AMD EPYC, Intel Xeon)."]}